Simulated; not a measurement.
{"material": "amorphous SiO₂/largely crystalline HfO₂ with an oxide layer of B, at 10.9×10¹⁴ cations/cm²", "family": "thinner and thicker dipole layers between amorphous silica and largely crystalline hafnia", "design": {"dopant": "B", "codopant": null, "share": 50, "cations": 12}, "added_cations_1e14_per_cm2": {"B": 10.88}, "method": "Learned potentials made this structure. NEP89 quenched the two films, and PET-MAD relaxed them, and then, with every mass set to 25 u, melted the middle of the stack at 5000 K, held it at 3200 K for 4.5 ps, cooled it to 1400 K in 9 ps and then to 100 K, and relaxed it. r²SCAN at 500 eV (PAW, Γ point, dipole correction) then relaxed it for up to 12 steps, towards 0.12 eV/Å. Atoms tagged 0 stayed where the potentials put them, and those tagged 2 moved as one body. The undoped stacks' and crystalline oxides' values were calculated beforehand in the DFT code, with the same PAW files. A threshold shift is the vacuum step of a blank, which is the same stack with a layer of HfO₂, less this stack's. The blank's layer has as many cations as this one. What HSE06 adds to the blank is taken from a blank with eight. No cell was tested for whether bonds still join the silica to the hafnia.", "check_against_measurements": "At this dose the method failed its check. With La, Al and Y, mean shifts from the blank were 0.37 V off, where predicting no shift gives 0.29, though the three came out in the measured order. From the stack with no layer, which wasn't the check's zero, they were 0.20 V off. The measured values were interpolated or scaled from other doses, and the other elements and quantities are unchecked at this one. No measured shift was compared for B.", "limits": "There is no silicon channel, gate metal or fixed charge, and the layer was put at the interface by hand. The potentials have no explicit long-range electrostatics. PET-MAD's energies favour large dipoles more than r²SCAN's do, so it probably exaggerates differences between layers. The slab's free faces can set its gap. The melt's height is fixed by an assumed volume for each oxide, which the added thickness mostly repeats.", "note": "This is one small glass. Its step scatters from glass to glass by 0.6 to 1.2 V, depending on the layer, so only the mean of many is a prediction. A state's shares are as the DFT code divides it among the atoms, and another division would give other shares.", "zero_of_the_shifts": "The blank only adds HfO₂ to HfO₂, which should shift nothing, yet its vacuum step lies 0.41 ± 0.05 V from that of the stack with no layer, for an unknown cause. So the zero of these shifts is unsure by about that much, and those from the blank were mostly more negative than the measured ones. This layer's mean shift is negative from the blank and positive from the stack with no layer, so the calculation doesn't show which way it moves a threshold.", "threshold_shift_of_all_cells_V": {"mean": -0.184, "standard_error": 0.105, "cells": 127, "mean_from_the_stack_with_no_layer": 0.22}, "r2SCAN": {"vacuum_step_hafnia_less_silica_eV": -2.531, "slab_gap_eV": 3.994, "highest_filled_state_shares": {"Si": 0.0, "O": 0.93, "Hf": 0.04, "B": 0.03}, "lowest_empty_state_shares": {"Si": 0.0, "O": 0.4, "Hf": 0.6, "B": 0.0}, "threshold_shift_V": -0.051, "largest_force_left_eV_per_angstrom": 0.239, "dopants": {"B": {"effective_coordination_number": 2.86, "oxygen_bond_angstrom": 1.363, "share_of_its_oxygens_on_Si": 0.27, "share_of_its_oxygens_on_Hf": 0.35}}, "Si_O_Si_bridges": 44, "oxygens_on_one_Si": 8, "O_O_bonds": 0}, "structure_from_the_learned_potentials": {"cell_angstrom": [10.5, 10.5, 30.0], "elements": "Si O O O O O Si O O O O O Si Si O Si O O O Si O O O Si O Si Si Si O O Si Si O Si Si Si O O O Si Si O Si O O Si O O O O O Si O Si O O O O Si O Si O Si O O O O O O O O O O O O O O O Hf Hf O O O O O Hf Hf Hf Hf O O O O O O O Hf O Hf Hf O Hf O Hf Hf O O O O O Hf O O O O O O Hf O O O Hf O O Hf Hf O Hf O O Hf O Hf Hf O Hf O O O O O O Hf Hf O B O B O O O B O B O B O O O O O O O B B O B O O B B B O B", "tags": "110111110011111110000100100001110110001000001000001010101010001011100111111222121221212111212211212222212221112112122112121111122212212211122211111111111111111111111111111111", "positions_angstrom": [[9.874, 2.024, 11.726], [2.446, 7.128, 13.377], [5.498, 1.942, 7.968], [5.576, 6.839, 10.89], [8.266, 2.102, 11.48], [3.565, 8.108, 9.882], [2.591, 6.852, 9.627], [3.368, 8.938, 14.578], [8.62, 5.064, 6.868], [3.021, 6.167, 8.174], [2.896, 0.961, 12.424], [6.44, 4.089, 11.108], [5.01, 8.355, 10.552], [6.791, 2.675, 11.876], [4.608, 5.815, 13.169], [6.529, 3.233, 14.938], [6.269, 4.813, 14.93], [2.45, 4.68, 5.965], [6.457, 4.384, 8.197], [3.416, 8.642, 6.429], [3.221, 0.674, 7.608], [7.78, 5.873, 9.68], [1.993, 8.897, 7.225], [6.089, 3.212, 7.146], [7.751, 2.842, 15.919], [8.752, 9.887, 7.49], [2.376, 6.126, 6.659], [6.188, 8.374, 7.98], [5.011, 3.895, 6.142], [3.769, 1.313, 10.014], [3.057, 5.842, 12.629], [4.247, 0.732, 11.475], [9.232, 0.253, 6.191], [6.787, 5.704, 11.01], [0.602, 4.404, 13.513], [0.744, 7.982, 7.752], [3.233, 3.182, 7.961], [9.786, 8.64, 7.663], [1.108, 7.478, 9.284], [7.53, 5.58, 7.984], [8.826, 3.444, 6.769], [0.48, 1.343, 7.808], [0.002, 1.269, 6.248], [3.533, 9.895, 5.399], [2.76, 5.943, 10.993], [3.462, 3.5, 6.361], [7.404, 2.807, 6.298], [4.726, 8.61, 7.362], [8.807, 0.345, 8.809], [3.287, 2.171, 5.454], [7.176, 6.025, 12.615], [3.953, 1.818, 8.51], [0.088, 0.663, 12.263], [2.821, 0.724, 6.002], [2.197, 4.569, 13.164], [9.991, 2.781, 5.842], [5.564, 1.639, 11.715], [9.069, 2.975, 8.311], [6.086, 6.029, 13.874], [6.768, 6.92, 7.562], [9.789, 1.638, 8.868], [0.836, 6.633, 6.821], [1.484, 0.337, 13.001], [7.237, 9.408, 7.316], [4.687, 9.641, 11.52], [10.482, 2.069, 10.232], [10.446, 3.22, 12.634], [3.229, 7.18, 5.748], [1.272, 0.677, 5.488], [0.322, 4.149, 15.082], [6.942, 2.87, 13.454], [6.123, 8.835, 9.501], [9.378, 4.22, 18.576], [6.066, 9.304, 19.82], [8.915, 1.92, 20.927], [10.084, 5.428, 24.552], [2.027, 5.434, 24.591], [7.595, 3.686, 22.783], [5.155, 3.452, 20.492], [0.879, 0.179, 24.172], [0.875, 9.147, 20.578], [10.121, 3.678, 22.595], [2.028, 8.928, 24.592], [1.705, 8.085, 17.492], [4.828, 5.44, 24.533], [10.062, 0.248, 20.41], [3.459, 8.933, 23.057], [10.082, 3.566, 20.431], [2.783, 5.384, 18.938], [3.704, 8.828, 20.871], [4.83, 1.939, 24.535], [1.672, 6.913, 19.863], [10.121, 7.18, 22.595], [4.87, 7.185, 22.575], [3.404, 0.202, 19.041], [6.055, 1.729, 20.107], [8.712, 5.436, 23.079], [3.827, 3.522, 19.025], [8.711, 1.936, 23.079], [0.879, 7.181, 24.174], [7.597, 7.188, 22.784], [6.12, 0.188, 24.167], [4.828, 8.937, 24.531], [2.274, 8.941, 19.181], [0.88, 3.68, 24.174], [2.341, 0.18, 22.773], [4.868, 3.683, 22.579], [4.357, 7.139, 18.661], [9.199, 7.239, 18.783], [1.358, 4.076, 19.605], [6.121, 3.687, 24.166], [9.682, 2.174, 17.037], [6.26, 5.883, 17.645], [7.268, 5.438, 24.596], [3.605, 1.926, 21.005], [2.343, 3.683, 22.777], [10.084, 8.936, 24.551], [7.725, 8.717, 18.846], [7.006, 7.066, 19.961], [2.03, 1.929, 24.591], [0.891, 0.144, 18.536], [6.121, 7.188, 24.164], [4.021, 5.523, 20.785], [0.854, 1.825, 20.458], [5.132, 7.338, 20.503], [2.376, 2.038, 19.137], [3.924, 5.421, 17.221], [3.46, 1.932, 23.06], [7.271, 1.939, 24.601], [7.593, 0.189, 22.785], [7.815, 5.516, 18.879], [7.268, 8.939, 24.597], [3.459, 5.435, 23.059], [4.856, 0.267, 20.459], [2.34, 7.183, 22.772], [8.711, 8.938, 23.078], [8.874, 8.966, 20.869], [9.293, 5.468, 20.906], [9.335, 1.268, 14.925], [4.868, 0.186, 22.578], [10.088, 1.93, 24.548], [10.119, 0.176, 22.592], [10.291, 7.304, 20.491], [0.35, 3.833, 17.038], [7.005, 8.457, 16.974], [8.907, 8.621, 11.544], [1.675, 9.231, 12.891], [10.299, 10.441, 17.701], [10.382, 5.752, 12.975], [8.118, 9.537, 11.399], [10.395, 10.211, 16.374], [8.88, 2.072, 15.956], [1.23, 5.735, 17.456], [4.016, 10.054, 14.923], [4.988, 0.284, 14.211], [4.771, 1.172, 15.288], [1.151, 0.652, 14.575], [3.888, 0.388, 16.049], [9.462, 7.7, 14.006], [9.13, 10.247, 18.494], [6.318, 7.331, 14.876], [0.306, 7.172, 15.831], [6.781, 4.427, 20.07], [7.19, 7.575, 15.936], [10.48, 0.558, 15.282], [1.836, 2.679, 17.359], [1.074, 7.012, 16.951], [8.438, 6.913, 15.984], [9.703, 7.587, 11.683], [9.872, 6.987, 12.925], [2.52, 8.452, 13.61], [4.926, 6.137, 17.713], [5.231, 2.409, 15.487], [9.57, 7.253, 15.306]]}, "structure_after_r2SCAN": {"cell_angstrom": [10.5, 10.5, 30.0], "elements": "Si O O O O O Si O O O O O Si Si O Si O O O Si O O O Si O Si Si Si O O Si Si O Si Si Si O O O Si Si O Si O O Si O O O O O Si O Si O O O O Si O Si O Si O O O O O O O O O O O O O O O Hf Hf O O O O O Hf Hf Hf Hf O O O O O O O Hf O Hf Hf O Hf O Hf Hf O O O O O Hf O O O O O O Hf O O O Hf O O Hf Hf O Hf O O Hf O Hf Hf O Hf O O O O O O Hf Hf O B O B O O O B O B O B O O O O O O O B B O B O O B B B O B", "tags": "110111110011111110000100100001110110001000001000001010101010001011100111111222121221212111212211212222212221112112122112121111122212212211122211111111111111111111111111111111", "positions_angstrom": [[9.906, 2.068, 11.687], [2.456, 7.19, 13.269], [5.498, 1.942, 7.968], [5.599, 6.829, 10.876], [8.305, 2.126, 11.438], [3.596, 8.123, 9.858], [2.61, 6.875, 9.601], [3.484, 8.94, 14.466], [8.62, 5.064, 6.868], [3.021, 6.167, 8.174], [2.96, 0.987, 12.367], [6.448, 4.08, 11.115], [5.036, 8.349, 10.544], [6.824, 2.66, 11.853], [4.642, 5.89, 13.158], [6.625, 3.23, 14.922], [6.241, 4.78, 14.861], [2.45, 4.68, 5.965], [6.457, 4.384, 8.197], [3.416, 8.642, 6.429], [3.221, 0.674, 7.608], [7.799, 5.854, 9.67], [1.993, 8.897, 7.225], [6.089, 3.212, 7.146], [7.928, 3.024, 15.861], [8.752, 9.887, 7.49], [2.376, 6.126, 6.659], [6.188, 8.374, 7.98], [5.011, 3.895, 6.142], [3.789, 1.288, 9.997], [3.111, 5.901, 12.571], [4.304, 0.718, 11.436], [9.232, 0.253, 6.191], [6.801, 5.688, 10.985], [0.606, 4.58, 13.274], [0.744, 7.982, 7.752], [3.233, 3.182, 7.961], [9.786, 8.64, 7.663], [1.122, 7.493, 9.289], [7.53, 5.58, 7.984], [8.826, 3.444, 6.769], [0.48, 1.343, 7.808], [0.002, 1.269, 6.248], [3.533, 9.895, 5.399], [2.83, 5.956, 10.945], [3.462, 3.5, 6.361], [7.404, 2.807, 6.298], [4.726, 8.61, 7.362], [8.807, 0.345, 8.809], [3.287, 2.171, 5.454], [7.218, 6.004, 12.58], [3.953, 1.818, 8.51], [0.116, 0.707, 12.23], [2.821, 0.724, 6.002], [2.228, 4.632, 13.08], [9.991, 2.781, 5.842], [5.615, 1.627, 11.648], [9.069, 2.975, 8.311], [6.137, 6.031, 13.838], [6.768, 6.92, 7.562], [9.789, 1.638, 8.868], [0.836, 6.633, 6.821], [1.544, 0.426, 12.937], [7.237, 9.408, 7.316], [4.703, 9.624, 11.52], [10.522, 2.088, 10.203], [10.464, 3.295, 12.56], [3.229, 7.18, 5.748], [1.272, 0.677, 5.488], [0.245, 4.565, 14.85], [6.967, 2.802, 13.441], [6.161, 8.831, 9.508], [9.69, 4.582, 18.275], [6.375, 9.676, 19.562], [9.251, 2.312, 20.646], [10.45, 5.832, 24.25], [2.392, 5.837, 24.289], [7.96, 4.089, 22.481], [5.518, 3.868, 20.165], [1.244, 0.582, 23.87], [1.208, 9.536, 20.288], [10.487, 4.081, 22.292], [2.394, 9.331, 24.289], [1.964, 8.395, 17.214], [5.194, 5.843, 24.231], [10.394, 0.636, 20.12], [3.825, 9.336, 22.755], [10.391, 3.965, 20.139], [3.052, 5.784, 18.629], [4.02, 9.227, 20.568], [5.196, 2.343, 24.233], [2.0, 7.312, 19.586], [10.486, 7.583, 22.293], [5.235, 7.588, 22.272], [3.688, 0.625, 18.774], [6.367, 2.123, 19.782], [9.078, 5.839, 22.777], [4.174, 3.96, 18.711], [9.077, 2.339, 22.777], [1.245, 7.584, 23.872], [7.963, 7.591, 22.482], [6.485, 0.591, 23.864], [5.194, 9.34, 24.229], [2.572, 9.339, 18.85], [1.246, 4.083, 23.872], [2.706, 0.583, 22.471], [5.234, 4.086, 22.276], [4.632, 7.499, 18.357], [9.532, 7.635, 18.509], [1.697, 4.471, 19.399], [6.487, 4.09, 23.864], [10.011, 2.43, 16.778], [6.452, 6.207, 17.304], [7.634, 5.841, 24.294], [3.946, 2.354, 20.706], [2.709, 4.086, 22.474], [10.45, 9.339, 24.249], [8.034, 9.093, 18.587], [7.293, 7.407, 19.598], [2.396, 2.332, 24.289], [1.151, 0.455, 18.222], [6.487, 7.591, 23.861], [4.355, 5.92, 20.506], [1.168, 2.206, 20.116], [5.432, 7.727, 20.19], [2.722, 2.486, 18.854], [4.099, 5.863, 16.852], [3.826, 2.336, 22.757], [7.637, 2.342, 24.299], [7.959, 0.592, 22.483], [8.124, 5.926, 18.436], [7.634, 9.342, 24.295], [3.825, 5.838, 22.757], [5.171, 0.668, 20.155], [2.706, 7.586, 22.47], [9.077, 9.342, 22.775], [9.199, 9.336, 20.592], [9.636, 5.863, 20.622], [9.423, 1.447, 14.766], [5.233, 0.589, 22.276], [10.454, 2.333, 24.245], [10.485, 0.579, 22.29], [10.619, 7.691, 20.204], [0.569, 4.165, 16.747], [7.332, 8.601, 16.774], [8.582, 8.79, 11.764], [1.653, 9.312, 12.956], [10.521, 10.755, 17.452], [10.457, 5.871, 12.523], [7.743, 9.664, 11.877], [10.522, 10.387, 16.159], [9.078, 2.296, 15.795], [1.45, 6.054, 17.214], [4.158, 10.026, 14.837], [5.059, 0.331, 14.119], [4.964, 1.091, 15.3], [1.284, 0.945, 14.462], [4.144, 0.227, 16.06], [9.391, 7.496, 13.933], [9.367, 10.663, 18.272], [6.486, 7.317, 14.826], [0.372, 7.496, 15.709], [7.145, 4.792, 19.647], [7.344, 7.523, 15.899], [10.594, 0.774, 15.111], [2.131, 3.116, 17.091], [1.261, 7.336, 16.735], [8.58, 6.758, 16.01], [9.445, 7.803, 11.625], [9.789, 7.021, 12.725], [2.552, 8.499, 13.558], [5.131, 6.515, 17.37], [5.451, 2.298, 15.594], [9.651, 7.206, 15.238]]}, "run_times": ["melt and quench of 2 cells with the learned potential PET-MAD, 64 runs (174 atoms): 2,327 to 4,877 s each on 4 vCPUs (AMD EPYC, Intel Xeon).", "r²SCAN relaxation, 128 runs (174 atoms): 106 to 581 s each on 16 vCPUs (AMD EPYC, Intel Xeon).", "HSE06 single point, 4 runs (174 atoms): 406 to 969 s each on 16 vCPUs (AMD EPYC, Intel Xeon)."]}